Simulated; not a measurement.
{"formula": "Sr2MgPt4Zn3", "space_group": "P-4m2", "property": "plasma frequency and Fermi velocity", "method": {"name": "r²SCAN", "program": "The DFT code and BoltzTraP2 26.3.1", "known_error": "In our tests on 28 metals, its plasma frequencies missed the measured ones by 13% in the median and were mostly too high, most of all in the magnets Fe and FeSn, at 1.7 and 2.6 times the measured."}, "notes": ["BoltzTraP2 interpolated the bands from 112 irreducible k-points. The sums over the Fermi surface are at 300 K, without spin–orbit coupling. The plasma frequency is Drude's, unscreened. All electrons are taken to have one mean free path λ, which isn't calculated. Correlations that make electrons heavier are left out."], "values": {"plasma_frequency_eV": 4.03, "rms_fermi_velocity_1e5_m_per_s": 5.95, "resistivity_times_mean_free_path_1e-16_ohm_m2": 20.9, "lowest_plasma_frequency_eV": 3.51, "highest_plasma_frequency_eV": 4.27, "resistivity_times_mean_free_path_along_best_axis_1e-16_ohm_m2": 18.8, "resistivity_times_mean_free_path_along_worst_axis_1e-16_ohm_m2": 27.2}, "structure": {"cell": {"a": 4.265, "c": 10.866}, "sites": [["Sr", "2g", 0, 0.5, 0.2615], ["Mg", "1a", 0, 0, 0], ["Pt", "1c", 0.5, 0.5, 0.5], ["Pt", "1d", 0, 0, 0.5], ["Pt", "2g", 0, 0.5, 0.86], ["Zn", "1b", 0.5, 0.5, 0], ["Zn", "2g", 0, 0.5, 0.627]], "relaxed_in": "r²SCAN", "starting_structure": "a calculated one from the Alexandria database"}, "ground_state": {"method": "r²SCAN", "program": "dft", "energy_above_hull_meV_per_atom": 16, "magnetic_order": "none"}, "notes_on_the_results": {"notes": ["The plasma frequency is 4.27 eV in the ab plane and 3.51 along c, with a root mean square of 4.03. On their own k-mesh, these sums have 0.35 states per eV and atom at the Fermi level.", "The resistivity times λ is 18.8 × 10⁻¹⁶ Ω m² in the ab plane and 27.2 along c, with a harmonic mean of 20.9."]}, "run_times": {"this_property": ["r²SCAN single point with band energies (10 atoms, 256 k-points, bands at 50 k-points): 27 s on 4 vCPUs (AMD EPYC).", "r²SCAN single point with band energies, 2 runs (10 atoms, 256 k-points): 15 s (bands at 112 k-points) and 27 s (bands at 320 k-points) on 16 vCPUs (AMD EPYC).", "BoltzTraP2, band interpolation and Boltzmann transport, 2 runs (10 atoms, 7 bands): 10 s (50 irreducible k-points) and 12 s (112 irreducible k-points) on 4 vCPUs (AMD EPYC).", "Together these used 14 vCPU-minutes."]}}